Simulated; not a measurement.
{"formula": "CaGe2F6", "space_group": "C2/c", "property": "dielectric response", "method": {"name": "r²SCAN perturbation theory, at 0 K", "program": "dft", "known_error": "In our tests against measurements, in r²SCAN, electronic permittivities of main-group and closed-shell compounds were typically 4% too high (65 crystals), and static ones under 20 were 4% off (85, mostly measured at room temperature)."}, "notes": ["The indices and the reflectance, at normal incidence, hold well below the gap and above the vibrations, and the polarisability is by Clausius and Mossotti's relation. A single permittivity is a mean over directions, and the single index and the reflectance follow from the mean electronic permittivity. The principal indices are listed lowest first, and the birefringence is their spread.", "Tensors have x along a and y in the plane of a and b, and a Born tensor is that of the atom at its site's listed position, with a row for each direction of the field. An element's sites are numbered in the structure's order.", "The listed frequencies are harmonic, at Γ and transverse, with each degenerate set given once. Stability away from Γ wasn't calculated.", "The remaining notes are on the crystal's structure and ground state.", "The gap of a halide in r²SCAN is typically 25 to 35% too narrow, by our tests."], "caution": "The crystal's structure or ground state is in some doubt; see the notes after the results.", "structure": {"cell": {"a": 11.062, "b": 8.427, "c": 8.383, "beta": 113.55}, "sites": [["Ca", "4e", 0, 0.236, 0.25], ["Ge", "8f", 0.3259, 0.3306, 0.232], ["F", "8f", 0.1204, -0.0384, 0.7029], ["F", "8f", 0.1589, 0.3834, 0.2176], ["F", "8f", 0.1229, 0.2279, 0.5378]], "relaxed_in": "r²SCAN", "starting_structure": "a calculated one from the Alexandria database"}, "values": {"static_permittivity": 5.27, "electronic_permittivity": 2.18, "ionic_permittivity": 3.08, "refractive_index": 1.48, "principal_refractive_indices": [1.443, 1.475, 1.514], "birefringence": 0.071, "reflectance_below_the_gap": 0.037, "electronic_polarisability_Å3_per_formula_unit": 12.1, "static_permittivity_tensor": [[6.59, 0, 0.8], [0, 4.72, 0], [0.8, 0, 4.5]], "electronic_permittivity_tensor": [[2.27, 0, 0.05], [0, 2.08, 0], [0.05, 0, 2.2]], "born_charges_e": [{"site": "Ca", "mean": 2.55, "tensor": [[2.81, 0, -0.11], [0, 2.27, 0], [0.17, 0, 2.57]]}, {"site": "Ge", "mean": 2.08, "tensor": [[2.06, -0.03, -0.13], [0.14, 2.05, 0.2], [-0.2, 0.1, 2.13]]}, {"site": "F1", "mean": -1.1, "tensor": [[-0.77, -0.44, -0.04], [-0.23, -1.92, -0.38], [0.03, -0.31, -0.62]]}, {"site": "F2", "mean": -1.13, "tensor": [[-2.15, 0.17, 0.14], [-0.1, -0.71, -0.03], [-0.09, 0.01, -0.51]]}, {"site": "F3", "mean": -1.13, "tensor": [[-0.54, -0.02, 0.09], [-0.06, -0.55, 0.24], [0.19, 0.22, -2.28]]}], "infrared_active_frequencies_cm-1": [37, 52, 66, 68, 92, 98, 119, 121, 136, 193, 204, 218, 240, 277, 286, 304, 306, 317, 450, 455, 475, 530, 532, 541], "permittivity_that_each_adds": [0.8, 0.15, 0.17, 0.12, 0.08, 0.01, 0.0, 0.05, 0.08, 0.13, 0.06, 0.19, 0.0, 0.05, 0.13, 0.17, 0.09, 0.05, 0.1, 0.28, 0.11, 0.16, 0.02, 0.06], "other_optical_frequencies_cm-1": [28, 36, 38, 56, 64, 75, 76, 81, 84, 105, 128, 137, 205, 208, 217, 252, 296, 297, 309, 319, 326, 455, 458, 465, 477, 559, 586], "highest_polar_longitudinal_frequency_cm-1": 607}, "ground_state": {"method": "r²SCAN", "program": "dft", "energy_above_hull_meV_per_atom": 62, "magnetic_order": "none"}, "notes_on_the_results": {"notes": ["Of the 3.08 that the ions add to the mean permittivity, 0.80 comes from the vibration at 37 cm⁻¹ (kinetic energy 62% F and 38% Ge) and 0.28 from that at 455 cm⁻¹ (81% F and 19% Ge). The polar vibrations' mean frequency, weighted by what each adds and taken over inverse squares, is 65 cm⁻¹.", "The lowest optical vibration's kinetic energy is 58% Ge and 37% F, and the highest one's 84% F and 16% Ge.", "The structure's symmetry forbids piezoelectricity.", "The remaining notes are on the crystal's structure and ground state.", "The crystal's relaxation moved far from the starting structure.", "Another structure of this formula, one built by analogy in space group P-1, lies 27 meV per atom below the crystal."]}, "run_times": {"this_property": ["r²SCAN DFPT Γ-point phonons, permittivity and Born charges with their ground state (18 atoms, 36 k-points, further k-points of its own for the field's response): 70 s on 16 vCPUs (Intel Xeon)."]}}